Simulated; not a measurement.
{"formula": "CrF4", "space_group": "P4_2/mnm", "property": "magnetic ground state among collinear orders", "method": {"name": "r²SCAN+U+rVV10 (U = 1 eV on Cr)", "program": "dft", "known_error": "On oxides and halides with a U in our tests, it told rightly whether a magnet has a net moment or is an antiferromagnet in 158 of 184, missed measured ordered moments by 0.3 μB on average, and gave an order to 10 of 11 that really have none. Its competing phases and elements may have used one too. Put on one zero, their energies agreed within 0.13 meV per atom in nine of ten, but about one magnetic run in fifty ended in another state."}, "notes": ["The moments are spins alone, and a site's is that within a sphere whose radius is about 0.4 of its atom's shortest bond.", "A real form can lie above another if it is made at high pressure or temperature. DFT can also misrank two forms, as r²SCAN puts rutile above anatase, and hcp Co above bcc.", "In our tests on five chlorides and bromides, the gap in r²SCAN with a U was up to 1.5 eV too narrow. We have tested no fluoride, whose gap may be several eV too narrow."], "caution": "Some of these results are doubtful; see the notes after them.", "structure": {"cell": {"a": 7.936, "c": 3.78}, "sites": [["Cr", "4f", 0.1388, 0.1388, 0], ["F", "4g", 0.1029, 0.8971, 0], ["F", "4g", 0.3695, 0.6305, 0], ["F", "8i", 0.1122, 0.3511, 0]], "relaxed_in": "r²SCAN+U+rVV10 (U = 1 eV on Cr)", "starting_structure": "a calculated one from the Materials Project"}, "values": {"magnetic_order": "antiferromagnetic", "kind_of_order_is_decided_in_this_method": true, "net_moment_μB_per_formula_unit": 0.0, "site_moments_μB": {"Cr": [1.55, -1.55]}, "list_of_orders": [{"order": "the ground state's order (spins opposed in all of the Cr–Cr pairs at 3.11 Å, all at 3.78 Å and all at 6.14 Å)", "energy_meV_per_magnetic_atom": -12.8}, {"order": "spins opposed in all of the Cr–Cr pairs at 3.11 Å, all at 3.78 Å and half at 6.14 Å", "energy_meV_per_magnetic_atom": -12.8}, {"order": "spins opposed in all of the Cr–Cr pairs at 3.11 Å, all at 3.78 Å and none at 6.14 Å", "energy_meV_per_magnetic_atom": -12.8}, {"order": "spins opposed in none of the Cr–Cr pairs at 3.11 Å, all at 3.78 Å and all at 6.14 Å", "energy_meV_per_magnetic_atom": -10.1}, {"order": "parallel spins", "energy_meV_per_magnetic_atom": 0}]}, "ground_state": {"method": "r²SCAN+U+rVV10", "program": "dft", "energy_above_hull_meV_per_atom": 10}, "notes_on_the_results": {"notes": ["By their coarse meshes of k-points, the list's energies can be several meV off.", "The crystal lies 10 meV per atom above another structure of this formula, a measured one (COD 1535142) in space group C2/c.", "Spins are opposed in all of the Cr–Cr pairs at 3.12 Å and in all at 3.78 Å. The pairs that F bridges at over 140° are Cr–F–Cr at 3.78 Å (174°), all opposed.", "This is the lowest state found from 13 collinear starts. The list's distances and energies, per Cr, are from rougher runs with fewer k-points, on the structure relaxed from parallel spins. With the two compared states relaxed and with the full k-points, this state lies 13.3 meV per Cr below parallel spins. The list leaves out further states, from −10.1 up.", "The electrons with a U may settle in several states, and this is the lowest that a search found in this cell."]}}